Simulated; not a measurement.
{"subject": "Diffusion of one B adatom on Fe(100)", "series": ["Adatoms on Fe(100), in which the adatom changes", "B adatoms on metals' bcc (100) faces, in which the substrate's metal changes"], "method": {"RPBE": "Plane-wave PAW in the DFT code, with a cutoff of 420 eV (the middle of a smooth one), 3 × 3 k-points centred on Γ, Gaussian smearing of 0.15 eV extrapolated to zero, and a dipole correction. Spin is collinear, with a free moment. Each site and saddle is converged to 0.03 eV/Å on DFT's own forces, and each saddle's DFT curvature along its path is negative or nearly zero, unless a doubt says otherwise. Forces had an SCF tolerance of 1e-6 eV an atom, which is looser than the default. Each energy had the default, and the program's search for lower electronic states. In a magnetic slab that search keeps the order of the slab's moments.", "r²SCAN+rVV10": "Converged in the same way at its own lattice constant (-0.2%), with a cutoff of 510 eV. Its points began at RPBE's, and it had no search of its own for other sites or paths.", "search": "The learned potential PET-OMat-S v1.0.0, corrected to this case's 9 RPBE points, proposed the structures. From 5 unlike places it found 1 site and traced 1 path between sites. Exchange with the surface's atoms isn't covered. Every energy here is DFT's, but which sites a saddle joins, and the stability of each point in other directions, rest on that corrected potential.", "left_out": "The energies have no zero-point or thermal part, and no spin–orbit coupling. The cell is neutral, and the surface has no defects but those named."}, "known_errors": ["Against 87 measured barriers on flat faces, mostly of metals, r²SCAN+rVV10's median error is 26% (0.08 eV), more often too high than too low, which misses our mark of 20%. Between cases that share an adatom or a substrate and differ by over 0.1 eV, it has the right order in 169 of 186 pairs, with a mean error of 47% of the mean difference. The measurements have errors too, and those of different laboratories sometimes differ severalfold. On the 67 that all three have, the median errors are 25% in r²SCAN+rVV10, 26% in PBEsol and 19% in RPBE.", "Against 26 measured adsorption energies of metal atoms, nearly all on metals, r²SCAN+rVV10's median error is 26% (0.53 eV; always guessing the measured median gives 15%), and it binds too strongly in 21. That misses our mark of 10%.", "A harder search from other starts, begun on another potential, was made for 24 random cases of this sort. It changed none of 31 barriers by over 0.03 eV, and 2 more had a value in only one of the searches. Rearranged structures are only met by chance, and it met one over 0.1 eV below the usual search's lowest in 1 of those cases. In one its lowest site was 1.6 eV (20%) higher.", "In 15 random cases on flat metals, two more layers with a finer k-mesh and more vacuum changed barriers by a mean of 0.01 eV (2% of their mean size) and at most 0.03 eV, and adsorption energies by a mean of 0.04 eV (1% or less of their mean size) and at most 0.14 eV. In 1 case the larger cell gave no barrier. In one more the two cells' lowest sites were unlike structures, 2.8 eV apart.", "In 11 random cases on flat metals, a wider cell changed barriers by a mean of 0.01 eV (3% of their mean size) and at most 0.07 eV, and adsorption energies by a mean of 0.04 eV (1% of their mean size) and at most 0.11 eV. In one more the two cells' lowest sites were unlike structures, 1.1 eV apart."], "meanings": "An adsorption energy is from the clean slab and the free atom, and is negative where the atom binds. A barrier for hopping is the highest saddle on the lowest route that was found from the adatom's lowest site to a copy of it, less that site's energy. A structure counts as rearranged, and not as a site, if an atom of the slab has left its place, or if the adatom lies over 2 Å below where it would touch the slab from above (by covalent radii).", "energies_eV": {"barrier for hopping, in the easiest direction": {"RPBE": 1.323, "r²SCAN+rVV10": 1.484}, "adsorption energy": {"RPBE": -6.492, "r²SCAN+rVV10": -6.688}}, "rates_per_second": {"about": "At 25, 100, 250 and 400 °C, for crossing one copy of that saddle from the site that its barrier counts from, by transition-state theory with no tunnelling or recrossing. Every method takes RPBE's prefactors, which treat the adatom alone, on a held slab, as a quantum harmonic oscillator. The prefactors haven't been checked against measurements, and an error of 0.1 eV in a barrier changes a rate 49-fold at 25 °C and 5.6-fold at 400 °C.", "hopping, in the easiest direction": {"prefactor": "2.3e13, 2.1e13, 2.0e13, 1.9e13 (from vibrations of 13.4, 15.0 and 15.0 THz at the site, and 9.0 and 18.3 THz across the saddle)", "RPBE": "1.0e-9, 2.9e-5, 3.5e0, 2.4e3", "r²SCAN+rVV10": "1.9e-12, 1.9e-7, 1.0e-1, 1.5e2"}}, "routes_in_RPBE": {"barrier for hopping, in the easiest direction": "Routes of this height span the whole plane. On the corrected potential one of them has 1 move, of 2.9 Å, and advances by (-2.9, 0.0) Å."}, "sites_and_saddles_in_RPBE": {"lowest site": {"place": "a fourfold hollow", "nearest_neighbours_A": "4 Fe at 2.03, 1 Fe at 2.13", "height_over_the_clean_slab's_outermost_atom_A": 0.61, "most_displaced_atom_of_the_slab": "Fe, by 0.10 Å", "adatom's_Bader_charge_e": -0.67, "adatom's_Hirshfeld_moment_muB_along_the_top_layer's": -0.22, "change_in_the_work_function_eV": 0.16, "atoms_around_the_adatom_A": "B 0.00 0.00 0.00; Fe -1.38 -1.38 -0.56; Fe -1.38 1.38 -0.56; Fe 1.38 -1.38 -0.56; Fe 1.38 1.38 -0.56; Fe 0.00 0.00 -2.13; Fe -2.85 0.00 -2.03; Fe 0.00 -2.85 -2.03; Fe 0.00 2.85 -2.03; Fe 2.85 0.00 -2.03; Fe -1.43 1.43 -3.53; Fe 1.43 1.43 -3.53; Fe 1.44 -1.44 -3.53; Fe -1.44 -1.43 -3.53"}, "saddle of the hop": {"energy_over_the_lowest_site_eV": 1.323, "place": "a bridge", "nearest_neighbours_A": "2 Fe at 1.90, 2 Fe at 2.09", "height_over_the_clean_slab's_outermost_atom_A": 0.22, "most_displaced_atom_of_the_slab": "Fe, by 0.49 Å", "adatom's_Bader_charge_e": -0.49, "adatom's_Hirshfeld_moment_muB_along_the_top_layer's": -0.15, "change_in_the_work_function_eV": 0.12, "adatom's_rough_share_of_the_motion_along_the_path": 0.8, "atoms_around_the_adatom_A": "B 0.00 0.00 0.00; Fe 0.00 -1.90 -0.10; Fe 0.00 1.90 -0.10; Fe -1.38 0.00 -1.57; Fe 1.38 0.00 -1.57; Fe -2.76 1.45 -0.21; Fe 2.76 1.45 -0.21; Fe 2.76 -1.45 -0.22; Fe -2.76 -1.45 -0.22; Fe 0.00 -1.44 -3.12; Fe 0.00 1.44 -3.12; Fe -1.44 2.91 -1.70; Fe 1.44 2.91 -1.70; Fe 1.44 -2.91 -1.69; Fe -1.44 -2.91 -1.69"}}, "clean_surface": {"work_function_eV": {"RPBE": 3.71, "r²SCAN+rVV10": 3.82}, "top_layer's_d_band_centre_from_the_Fermi_level_eV": {"RPBE": {"Fe": -1.15}}, "largest_Hirshfeld_moment_of_an_atom_muB": {"RPBE": 3.12, "r²SCAN+rVV10": 3.29}}, "free_atom": {"moment_muB": {"RPBE": 1.0, "r²SCAN+rVV10": 1.0}}, "run_times": ["r²SCAN+rVV10 relaxation of a bulk metal in the DFT code (1 atoms): 10 s on 8 vCPUs (AMD EPYC).", "r²SCAN+rVV10 relaxation of a clean slab (96 atoms): 678 s on 16 vCPUs (AMD EPYC).", "RPBE relaxation of a bulk metal in the DFT code (1 atoms): 7 s on 8 vCPUs (AMD EPYC).", "RPBE relaxation of a clean slab, 2 runs (96 atoms): 72 to 321 s each on 16 vCPUs (AMD EPYC).", "search for sites and paths on the learned potential PET-OMat-S v1.0.0 (97 atoms): 58 s on 8 vCPUs (Intel Xeon).", "RPBE single points that steer the search in the DFT code, 2 runs (97 atoms): 16 s each on one H100.", "search for sites and paths on the learned potential PET-OMat-S v1.0.0, corrected to the DFT points so far, 2 runs (97 atoms): 118 to 171 s each on 8 vCPUs (AMD EPYC, Intel Xeon).", "RPBE points that settle a minimum, and its search for lower states, in the DFT code (97 atoms): 42 s on one H100.", "RPBE points that settle a saddle, and its search for lower states, in the DFT code (97 atoms): 42 s on one H100.", "RPBE single point of a clean slab, with the search for lower states, in the DFT code (96 atoms): 370 s on 16 vCPUs (AMD EPYC).", "RPBE states of a free atom in the DFT code (1 atoms): 189 s on 8 vCPUs (Intel Xeon).", "RPBE single points for the adatom's vibrations in the DFT code, 2 runs (97 atoms): 35 to 41 s each on one H100.", "r²SCAN+rVV10 single point of a clean slab, with the search for lower states, in the DFT code (96 atoms): 722 s on 16 vCPUs (AMD EPYC).", "r²SCAN+rVV10 states of a free atom in the DFT code (1 atoms): 610 s on 8 vCPUs (Intel Xeon).", "r²SCAN+rVV10 points that settle a minimum, and its search for lower states, in the DFT code (97 atoms): 59 s on one H100.", "r²SCAN+rVV10 points that settle a saddle, and its search for lower states, in the DFT code (97 atoms): 86 s on one H100."]}